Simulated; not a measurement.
{"material": "amorphous SiO₂/largely crystalline HfO₂ with an oxide layer of 50% Al and 50% Bi", "family": "dipole layers between amorphous silica and largely crystalline hafnia", "design": {"dopant": "Bi", "codopant": "Al", "share": 50}, "added_cations_1e14_per_cm2": {"Al": 3.63, "Bi": 3.63}, "method": "Learned potentials made this structure. NEP89 quenched the two films, and PET-MAD relaxed them, and then, with every mass set to 25 u, melted the middle of the stack at 5000 K, held it at 3200 K for 4.5 ps, cooled it to 1400 K in 9 ps and then to 100 K, and relaxed it. r²SCAN at 500 eV (PAW, Γ point, dipole correction) then relaxed it for up to 12 steps, towards 0.12 eV/Å. Atoms tagged 0 stayed where the potentials put them, and those tagged 2 moved as one body. The undoped stacks' and crystalline oxides' values were calculated beforehand in the DFT code, with the same PAW files. A threshold shift is the vacuum step of a blank, which is the same stack with a layer of HfO₂, less this stack's.", "check_against_measurements": "This method missed its check: for six elements, differences between mean shifts were 0.32 V off, where 0.25 was allowed and predicting no change gives 0.44. That supports a large change's direction, and not its size. The other quantities are unchecked. Measured with Al alone, in other stacks: +40 mV for each 10¹⁴/cm² (Suarez-Segovia et al., IEEE Electron Device Letters), and +0.12 V for 0.56 nm of its oxide (Zheng et al., IEEE Transactions on Electron Devices, 2022). No measured shift was compared for Bi.", "limits": "There is no silicon channel, gate metal or fixed charge, and the layer was put at the interface by hand. The potentials have no explicit long-range electrostatics. PET-MAD's energies favour large dipoles more than r²SCAN's do, so it probably exaggerates differences between layers. The slab's free faces can set its gap. The melt's height is fixed by an assumed volume for each oxide, which the added thickness mostly repeats.", "note": "This is one small glass. Its step scatters from glass to glass by 0.6 to 1.2 V, depending on the layer, so only the mean of many is a prediction. A state's shares are as the DFT code divides it among the atoms, and another division would give other shares.", "zero_of_the_shifts": "The blank only adds HfO₂ to HfO₂, which should shift nothing, yet its vacuum step lies 0.26 ± 0.05 V from that of the stack with no layer, for an unknown cause. So the zero of these shifts is unsure by about that much, and those from the blank were mostly more negative than the measured ones.", "threshold_shift_of_all_cells_V": {"mean": -0.333, "standard_error": 0.073, "cells": 126, "mean_from_the_stack_with_no_layer": -0.07}, "r2SCAN": {"vacuum_step_hafnia_less_silica_eV": -0.699, "slab_gap_eV": 3.184, "highest_filled_state_shares": {"O": 0.96, "Si": 0.0, "Hf": 0.04, "Bi": 0.0, "Al": 0.0}, "lowest_empty_state_shares": {"O": 0.39, "Si": 0.01, "Hf": 0.04, "Bi": 0.56, "Al": 0.0}, "threshold_shift_V": -1.197, "largest_force_left_eV_per_angstrom": 0.09, "dopants": {"Al": {"effective_coordination_number": 4.6, "oxygen_bond_angstrom": 1.811, "share_of_its_oxygens_on_Si": 0.17, "share_of_its_oxygens_on_Hf": 0.72}, "Bi": {"effective_coordination_number": 3.44, "oxygen_bond_angstrom": 2.207, "share_of_its_oxygens_on_Si": 0.31, "share_of_its_oxygens_on_Hf": 0.54}}, "Si_O_Si_bridges": 45, "oxygens_on_one_Si": 6, "O_O_bonds": 0}, "structure_from_the_learned_potentials": {"cell_angstrom": [10.5, 10.5, 29.0], "elements": "O O O O Si Si O Si Si Si Si O O Si O O O O Si O O O Si O O O Si Si O Si Si Si Si O O O O Si O O O Si O Si O O O O Si O O O O O O Si Si O Si O O O O O Si O O O O Si O O Hf O O O O O O O O O O O O O O Hf O Hf O Hf O O Hf O O O O O Hf Hf O Hf O O O O O Hf O Hf Hf Hf O Hf O Hf O Hf O O O O O O Hf Hf Hf O Hf O O O Hf Hf Hf O O O O Hf Hf O O O O Bi O O O O O Al Bi Bi Al O Bi O Al O O Al", "tags": "11100110101111110100100100100100010101110111101110000011010011101010010111211112112221122211221212112121222222211222121212121112221211212112111211111111111111111111", "positions_angstrom": [[1.771, 3.74, 10.878], [10.469, 6.36, 13.378], [1.853, 4.516, 13.444], [1.158, 9.436, 7.251], [10.282, 9.322, 8.058], [6.98, 4.245, 11.344], [2.171, 9.747, 16.384], [3.871, 9.848, 6.566], [1.453, 3.378, 12.422], [7.702, 5.45, 6.517], [3.916, 0.2, 9.43], [4.055, 6.701, 10.741], [0.878, 6.174, 10.782], [9.815, 5.865, 14.8], [4.941, 8.37, 12.437], [10.375, 3.009, 12.515], [6.388, 6.367, 6.318], [1.022, 10.362, 12.098], [8.786, 3.986, 8.91], [4.925, 8.612, 6.396], [10.265, 4.421, 9.286], [4.45, 1.598, 8.887], [5.206, 7.167, 7.079], [8.962, 0.138, 11.59], [5.641, 7.363, 8.644], [8.546, 9.056, 5.478], [3.739, 7.26, 12.223], [4.771, 2.083, 7.374], [7.656, 3.997, 5.783], [1.19, 4.862, 9.882], [1.164, 9.407, 5.64], [3.706, 4.853, 7.974], [9.131, 0.048, 5.881], [4.875, 4.874, 9.09], [3.899, 6.18, 7.038], [7.837, 3.535, 10.144], [9.299, 10.493, 7.51], [9.031, 3.475, 13.259], [6.55, 0.052, 12.62], [4.033, 6.316, 13.504], [9.624, 7.906, 7.597], [10.279, 9.751, 11.235], [2.179, 7.697, 12.38], [8.142, 0.467, 12.956], [5.064, 10.029, 10.387], [0.422, 7.996, 5.232], [2.645, 0.568, 10.346], [6.537, 5.778, 10.827], [5.34, 6.24, 9.828], [3.931, 3.467, 7.142], [6.352, 2.299, 7.242], [4.395, 0.877, 6.331], [0.125, 0.099, 5.174], [2.744, 9.601, 5.381], [8.187, 4.59, 12.432], [2.432, 0.632, 11.943], [9.46, 7.758, 5.961], [10.118, 8.249, 11.782], [7.792, 2.586, 6.588], [8.871, 6.288, 5.741], [5.856, 3.455, 12.126], [8.104, 2.099, 13.355], [6.179, 2.856, 16.184], [8.246, 1.367, 5.598], [5.178, 9.919, 12.001], [8.867, 2.793, 7.799], [2.312, 2.041, 12.7], [2.251, 5.004, 8.673], [7.91, 5.144, 8.123], [0.664, 7.071, 12.113], [3.472, 9.816, 8.153], [10.495, 9.604, 9.637], [2.02, 2.58, 18.369], [3.831, 0.111, 12.621], [1.482, 9.484, 23.823], [4.544, 0.266, 15.487], [0.353, 8.113, 17.813], [5.706, 8.336, 17.47], [2.424, 2.309, 16.392], [6.724, 5.986, 23.826], [3.104, 9.465, 20.147], [0.79, 0.788, 18.182], [1.796, 7.734, 22.006], [9.54, 9.489, 23.774], [9.536, 5.993, 23.781], [5.737, 2.582, 19.921], [0.442, 2.572, 19.875], [5.577, 0.736, 23.395], [4.327, 4.244, 21.813], [8.169, 5.99, 22.304], [5.609, 9.434, 19.865], [4.405, 7.721, 19.671], [4.326, 0.737, 21.808], [7.052, 4.238, 22.01], [4.915, 4.426, 16.586], [7.051, 0.738, 22.01], [3.31, 5.964, 20.2], [4.282, 5.996, 23.771], [5.811, 6.234, 19.708], [0.366, 6.089, 15.966], [5.581, 4.238, 23.398], [4.621, 0.805, 19.742], [7.051, 7.738, 22.013], [4.663, 4.401, 19.8], [1.8, 0.736, 22.006], [9.579, 0.738, 21.82], [9.538, 2.488, 23.775], [6.725, 9.488, 23.826], [1.797, 4.24, 22.0], [2.914, 9.486, 22.29], [4.284, 9.489, 23.763], [9.868, 0.831, 19.69], [1.834, 9.493, 18.478], [0.334, 0.736, 23.401], [9.578, 4.24, 21.821], [5.576, 7.737, 23.399], [4.37, 3.939, 14.659], [0.335, 4.237, 23.402], [8.574, 4.257, 18.368], [0.332, 7.735, 23.404], [0.346, 9.473, 19.936], [1.481, 5.983, 23.824], [6.067, 0.851, 18.213], [1.481, 2.49, 23.817], [3.083, 5.678, 16.122], [3.359, 0.66, 18.191], [7.219, 2.566, 18.478], [2.917, 5.988, 22.293], [8.167, 9.488, 22.302], [4.284, 2.489, 23.762], [10.057, 4.394, 19.682], [6.725, 2.488, 23.822], [6.187, 4.41, 18.26], [8.064, 9.177, 16.67], [8.169, 2.488, 22.301], [9.674, 7.778, 19.551], [2.916, 2.489, 22.288], [3.182, 2.467, 20.148], [8.361, 2.309, 20.147], [9.579, 7.735, 21.82], [8.346, 9.483, 19.997], [1.512, 6.245, 17.561], [7.062, 9.673, 18.424], [4.326, 7.736, 21.81], [2.993, 7.694, 18.142], [8.786, 10.273, 14.228], [8.01, 7.163, 18.08], [6.51, 6.357, 13.94], [8.618, 0.879, 17.97], [1.012, 4.319, 18.102], [6.343, 8.213, 14.864], [9.379, 4.27, 14.628], [8.446, 6.712, 15.108], [7.278, 7.548, 16.41], [4.339, 8.6, 15.796], [5.497, 2.189, 14.23], [7.379, 5.695, 18.872], [6.123, 5.969, 16.037], [9.725, 10.272, 16.179], [3.674, 3.99, 18.126], [3.084, 5.125, 14.448], [8.518, 5.98, 20.242], [0.48, 6.233, 19.503], [3.105, 0.741, 16.388]]}, "structure_after_r2SCAN": {"cell_angstrom": [10.5, 10.5, 29.0], "elements": "O O O O Si Si O Si Si Si Si O O Si O O O O Si O O O Si O O O Si Si O Si Si Si Si O O O O Si O O O Si O Si O O O O Si O O O O O O Si Si O Si O O O O O Si O O O O Si O O Hf O O O O O O O O O O O O O O Hf O Hf O Hf O O Hf O O O O O Hf Hf O Hf O O O O O Hf O Hf Hf Hf O Hf O Hf O Hf O O O O O O Hf Hf Hf O Hf O O O Hf Hf Hf O O O O Hf Hf O O O O Bi O O O O O Al Bi Bi Al O Bi O Al O O Al", "tags": "11100110101111110100100100100100010101110111101110000011010011101010010111211112112221122211221212112121222222211222121212121112221211212112111211111111111111111111", "positions_angstrom": [[1.82, 3.693, 10.84], [10.566, 6.284, 13.369], [1.954, 4.476, 13.402], [1.158, 9.436, 7.251], [10.282, 9.322, 8.058], [7.017, 4.243, 11.33], [2.34, 9.623, 16.298], [3.871, 9.848, 6.566], [1.53, 3.337, 12.392], [7.702, 5.45, 6.517], [3.94, 0.188, 9.424], [4.086, 6.68, 10.726], [0.942, 6.142, 10.787], [9.933, 5.769, 14.788], [5.007, 8.327, 12.42], [10.449, 2.982, 12.463], [6.388, 6.367, 6.318], [1.075, 10.308, 12.104], [8.786, 3.986, 8.91], [4.925, 8.612, 6.396], [10.264, 4.418, 9.301], [4.45, 1.598, 8.887], [5.206, 7.167, 7.079], [9.022, 0.085, 11.551], [5.641, 7.363, 8.644], [8.546, 9.056, 5.478], [3.81, 7.204, 12.226], [4.771, 2.083, 7.374], [7.656, 3.997, 5.783], [1.207, 4.832, 9.884], [1.164, 9.407, 5.64], [3.706, 4.853, 7.974], [9.131, 0.048, 5.881], [4.892, 4.868, 9.071], [3.899, 6.18, 7.038], [7.833, 3.512, 10.12], [9.299, 10.493, 7.51], [9.099, 3.445, 13.192], [6.604, 0.007, 12.547], [4.16, 6.223, 13.457], [9.624, 7.906, 7.597], [10.338, 9.697, 11.233], [2.255, 7.644, 12.406], [8.188, 0.446, 12.894], [5.092, 9.991, 10.354], [0.422, 7.996, 5.232], [2.674, 0.534, 10.346], [6.582, 5.777, 10.795], [5.366, 6.226, 9.816], [3.931, 3.467, 7.142], [6.352, 2.299, 7.242], [4.395, 0.877, 6.331], [0.125, 0.099, 5.174], [2.744, 9.601, 5.381], [8.27, 4.58, 12.374], [2.479, 0.582, 11.941], [9.46, 7.758, 5.961], [10.188, 8.199, 11.796], [7.792, 2.586, 6.588], [8.871, 6.288, 5.741], [5.899, 3.483, 12.133], [8.163, 2.082, 13.241], [6.33, 2.787, 16.12], [8.246, 1.367, 5.598], [5.222, 9.871, 11.966], [8.867, 2.793, 7.799], [2.37, 1.994, 12.683], [2.251, 5.004, 8.673], [7.91, 5.144, 8.123], [0.745, 7.024, 12.124], [3.472, 9.816, 8.153], [10.536, 9.558, 9.633], [2.155, 2.478, 18.286], [3.88, 0.052, 12.599], [1.641, 9.39, 23.734], [4.664, 0.21, 15.413], [0.525, 7.993, 17.752], [5.87, 8.282, 17.377], [2.462, 2.185, 16.298], [6.884, 5.892, 23.737], [3.27, 9.378, 20.052], [0.92, 0.667, 18.092], [1.956, 7.64, 21.917], [9.699, 9.395, 23.684], [9.695, 5.899, 23.692], [5.894, 2.508, 19.832], [0.599, 2.464, 19.786], [5.736, 0.642, 23.306], [4.486, 4.149, 21.724], [8.328, 5.896, 22.215], [5.775, 9.353, 19.788], [4.569, 7.64, 19.6], [4.486, 0.642, 21.719], [7.212, 4.144, 21.921], [5.073, 4.378, 16.508], [7.211, 0.644, 21.921], [3.46, 5.87, 20.091], [4.442, 5.902, 23.682], [5.971, 6.161, 19.622], [0.505, 5.948, 15.937], [5.74, 4.144, 23.309], [4.767, 0.732, 19.652], [7.21, 7.644, 21.924], [4.814, 4.321, 19.712], [1.959, 0.642, 21.917], [9.738, 0.644, 21.731], [9.698, 2.394, 23.686], [6.885, 9.394, 23.737], [1.956, 4.146, 21.911], [3.074, 9.392, 22.201], [4.443, 9.395, 23.674], [10.02, 0.73, 19.615], [1.985, 9.385, 18.4], [0.493, 0.642, 23.312], [9.737, 4.146, 21.732], [5.736, 7.643, 23.31], [4.449, 3.809, 14.636], [0.494, 4.143, 23.313], [8.735, 4.174, 18.275], [0.491, 7.641, 23.315], [0.513, 9.372, 19.863], [1.64, 5.889, 23.735], [6.214, 0.775, 18.134], [1.641, 2.396, 23.728], [3.237, 5.6, 16.072], [3.506, 0.575, 18.092], [7.366, 2.497, 18.393], [3.076, 5.894, 22.204], [8.326, 9.394, 22.213], [4.443, 2.394, 23.673], [10.205, 4.29, 19.605], [6.885, 2.393, 23.733], [6.344, 4.351, 18.179], [8.274, 9.102, 16.629], [8.328, 2.393, 22.212], [9.831, 7.682, 19.472], [3.075, 2.395, 22.199], [3.334, 2.36, 20.056], [8.52, 2.223, 20.056], [9.738, 7.641, 21.731], [8.518, 9.41, 19.892], [1.673, 6.152, 17.523], [7.204, 9.605, 18.347], [4.485, 7.642, 21.721], [3.173, 7.606, 18.055], [8.793, 10.29, 14.2], [8.161, 7.071, 17.995], [6.668, 6.38, 13.859], [8.773, 0.837, 17.863], [1.174, 4.228, 18.052], [6.52, 8.203, 14.811], [9.455, 4.188, 14.588], [8.58, 6.642, 15.071], [7.44, 7.502, 16.349], [4.473, 8.534, 15.73], [5.604, 2.094, 14.214], [7.541, 5.612, 18.785], [6.251, 5.93, 15.935], [9.842, 10.307, 16.105], [3.844, 3.855, 18.028], [3.211, 5.033, 14.405], [8.67, 5.885, 20.151], [0.629, 6.132, 19.449], [3.209, 0.651, 16.304]]}, "run_times": ["melt and quench of 2 cells with the learned potential PET-MAD, 64 runs (164 atoms): 3,528 to 5,524 s each on 4 vCPUs (AMD EPYC).", "r²SCAN relaxation, 128 runs (164 atoms): 132 to 892 s each on 16 vCPUs (AMD EPYC, Intel Xeon).", "HSE06 single point, 4 runs (164 atoms): 434 to 742 s each on 16 vCPUs (AMD EPYC, Intel Xeon)."]}